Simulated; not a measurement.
{"formula": "RhAsSe", "space_group": "Pca2_1", "property": "electric field gradients and quadrupole couplings", "method": {"name": "r²SCAN", "program": "dft", "known_error": "In our tests on 74 crystals, 83 quadrupole couplings of various elements lay typically 10% from the measured ones, and within 25% four times in five, though small ones can be far off."}, "notes": ["The gradients are for atoms at rest. Vzz is the tensor's principal value of largest size. A coupling is the size of eQVzz/h, for the isotope's tabulated quadrupole moment Q (Stone, IAEA, INDC(NDS)-0833, 2021)."], "values": {"sites": {"Rh": {"Vzz_1e21_V_per_m2": -3.71, "asymmetry": 0.23}, "As": {"Vzz_1e21_V_per_m2": 23.5, "asymmetry": 0.0, "Vzz_axis": "towards a neighbouring Se", "isotope": "75As", "quadrupole_coupling_size_MHz": 177, "highest_NQR_line_MHz": 88.3}, "Se": {"Vzz_1e21_V_per_m2": 14.4, "asymmetry": 0.05}}}, "structure": {"cell": {"a": 5.966, "b": 5.99, "c": 5.955}, "sites": [["Rh", "4a", 0.0066, 0.2428, 0], ["As", "4a", 0.1185, 0.1271, 0.3788], ["Se", "4a", 0.1166, 0.6361, 0.1133]], "relaxed_in": "r²SCAN", "starting_structure": "a calculated one from the Open Quantum Materials Database"}, "ground_state": {"method": "r²SCAN", "program": "dft", "energy_above_hull_meV_per_atom": 0, "magnetic_order": "none"}, "notes_on_the_results": {"notes": ["Among the atoms of As, Vzz lies along 4 different directions.", "By Löwdin's projections, As's p orbital along the axis of Vzz holds 0.87 electrons, and the two across it 1.21 each on average. These counts move charge from anions to cations, so they compare only between sites with like neighbours, and to about 0.03 electron. In our tests such counts followed large changes of a gradient, but not always those of about 10%.", "The remaining notes are on the crystal's structure and ground state.", "At its size, the gap in r²SCAN is typically 20 to 40% too narrow, by our tests, and can be under half the real one."]}, "run_times": {"this_property": ["r²SCAN single point with electric field gradients (12 atoms, 200 k-points): 34 s on 4 vCPUs (AMD EPYC).", "r²SCAN single point (12 atoms, 200 k-points): 41 s on 4 vCPUs (AMD EPYC).", "Together these used 5.0 vCPU-minutes."]}}